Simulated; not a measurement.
{"formula": "Sn3BiAs4", "space_group": "Cmmm", "property": "plasma frequency and Fermi velocity", "method": {"name": "r²SCAN+rVV10", "program": "The DFT code and BoltzTraP2 26.3.1", "known_error": "In our tests on 28 metals, its plasma frequencies missed the measured ones by 13% in the median and were mostly too high, most of all in the magnets Fe and FeSn, at 1.7 and 2.6 times the measured."}, "notes": ["BoltzTraP2 interpolated the bands from 3372 irreducible k-points. The sums over the Fermi surface are at 300 K, without spin–orbit coupling. The plasma frequency is Drude's, unscreened. All electrons are taken to have one mean free path λ, which isn't calculated. Correlations that make electrons heavier are left out."], "structure": {"cell": {"a": 8.199, "b": 11.564, "c": 4.089}, "sites": [["Sn", "2a", 0, 0, 0], ["Sn", "4f", 0.25, 0.25, 0.5], ["Bi", "2b", 0.5, 0, 0], ["As", "4h", 0.241, 0, 0.5], ["As", "4i", 0, 0.2458, 0]], "relaxed_in": "r²SCAN+rVV10", "starting_structure": "a calculated one from the Alexandria database"}, "values": {"plasma_frequency_eV": 6.63, "rms_fermi_velocity_1e5_m_per_s": 10.5, "resistivity_times_mean_free_path_1e-16_ohm_m2": 12.5, "lowest_plasma_frequency_eV": 6.3, "highest_plasma_frequency_eV": 6.93, "resistivity_times_mean_free_path_along_best_axis_1e-16_ohm_m2": 12.2, "resistivity_times_mean_free_path_along_worst_axis_1e-16_ohm_m2": 13.2}, "ground_state": {"method": "r²SCAN+rVV10", "program": "dft", "energy_above_hull_meV_per_atom": 29, "magnetic_order": "none"}, "notes_on_the_results": {"notes": ["The plasma frequency is 6.93 eV along b, 6.64 along a and 6.30 along c, with a root mean square of 6.63. On their own k-mesh, these sums have 0.37 states per eV and atom at the Fermi level.", "The resistivity times λ is 12.2 × 10⁻¹⁶ Ω m² along a, 12.2 along b and 13.2 along c, with a harmonic mean of 12.5."]}, "run_times": {"this_property": ["r²SCAN+rVV10 single point with band energies, 10 runs (8 atoms, 240 k-points): from 10 s (bands at 74 k-points) to 39 s (bands at 1,686 k-points) on 16 vCPUs (AMD EPYC), summing to 3.7 min.", "BoltzTraP2, band interpolation and Boltzmann transport, 4 runs (8 atoms, 4 bands): from 10 s (74 irreducible k-points) to 23 s (1,233 irreducible k-points) on 4 vCPUs (AMD EPYC), summing to 59 s.", "BoltzTraP2, band interpolation and Boltzmann transport (8 atoms, 4 bands, 3,372 irreducible k-points): 69 s on 32 vCPUs (AMD EPYC).", "Together these used 1.7 vCPU-hours."]}}